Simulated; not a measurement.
{"formula": "Lu7YO12", "space_group": "I2_12_12_1", "property": "spin–orbit splittings at the band edges", "method": {"name": "r²SCAN with spin–orbit coupling", "program": "dft", "known_error": "In our tests on 11 semiconductors with no atom heavier than tellurium, r²SCAN's split-off energies were typically 5% under the measured ones (in Carrier and Wei, arXiv:cond-mat/0403409), while its gaps are usually too narrow, and its spin splittings have had only one test against measurement (Sakano et al., arXiv:1205.3005)."}, "notes": ["The bands, and so the gap, were made self-consistent with spin–orbit coupling, with no atom moved.", "r²SCAN puts lutetium's filled 4f level too high, so it may form the valence top here or mix into it, where a real crystal's doesn't.", "The remaining notes are on the crystal's structure and ground state.", "The gap in r²SCAN is typically 20 to 30% too narrow, by our tests."], "values": {"r²SCAN_gap_without_the_coupling_eV": 4.12, "r²SCAN_gap_with_the_coupling_eV": 3.92, "valence_top_at": "Γ", "conduction_bottom_at": "Γ", "valence_spin_splitting_meV": 4, "valence_spin_splitting_coefficient_α_eV_Å": 0.08, "conduction_spin_splitting_meV": 0, "conduction_spin_splitting_coefficient_α_eV_Å": "under 0.05"}, "structure": {"cell": {"a": 10.386, "b": 10.392, "c": 10.393}, "sites": [["Lu", "4a", 0.2159, 0, 0.25], ["Lu", "4a", 0.718, 0, 0.25], ["Lu", "4b", 0.25, 0.2831, 0], ["Lu", "4b", 0.25, 0.7843, 0], ["Lu", "4c", 0, 0.25, 0.2169], ["Lu", "8d", 0.0008, 0.4998, 0.4985], ["Y", "4c", 0, 0.25, 0.7176], ["O", "8d", 0.0972, 0.1418, 0.3698], ["O", "8d", 0.0993, 0.3604, 0.8722], ["O", "8d", 0.1296, 0.4019, 0.1426], ["O", "8d", 0.1312, 0.0945, 0.6393], ["O", "8d", 0.1413, 0.1302, 0.0976], ["O", "8d", 0.1431, 0.3704, 0.5971]], "relaxed_in": "r²SCAN", "starting_structure": "a guess, made by putting other elements into another crystal's structure, and relaxing or resizing it with learned potentials"}, "ground_state": {"method": "r²SCAN", "program": "dft", "energy_above_hull_meV_per_atom": 2, "magnetic_order": "none"}, "notes_on_the_results": {"notes": ["Without the coupling, neither edge is a threefold level that lies clear of the other bands, so no split-off energy is given.", "Spins at the valence edge: the band's two branches lie 4.0 meV apart. The edge lies 0.025 Å⁻¹ from Γ, where time reversal makes them meet, and under 1 meV higher than the band there. Near Γ they part by 2αk, with a linear coefficient α of 0.08 eV Å along [0 0 1] and under 0.05 across it. The spins point towards the point or away from it, in a radial pattern, one way where k lies along [0 0 1] and the other way where it lies across that. Their component along any one axis makes up at most 85% of their squared length, with each direction of k weighted by its splitting squared. But the spin–orbit field that splits the branches keeps less to one axis than the spins do, since they follow it more fully along some axes than along others. The field's share, which is the largest α² over the sum of α² along α's three principal axes, is 57%, and counts as the overall share. Rashba's pattern makes up 0% of the spins' squared length, with the same weights.", "Spins at the conduction edge: the band's two branches lie within 1 meV of each other. Near Γ they have no splitting that is linear in k, or one with a coefficient under 0.05 eV Å."]}, "run_times": {"this_property": ["r²SCAN+SOC single point with band energies (40 atoms, 3×3×3 k-mesh, with a search for the band edges over many further k-points): 5.0 min on 16 vCPUs (AMD EPYC)."]}}